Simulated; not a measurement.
{"formula": "Li2CuW2O8", "space_group": "P-1", "property": "refractive index and optical absorption", "method": {"name": "r²SCAN by independent particles, moved to HSE06's gap, without excitons, local fields, phonons or spin–orbit coupling", "program": "dft", "known_error": "We have no test on magnets, and in our tests on 54 other crystals with direct gaps over 1.2 eV, it missed the refractive index measured below the gap by 3% on average."}, "notes": ["The onsets share the error of HSE06's gap. In our tests on nine magnetic oxides of copper, HSE06's gap was always wider than the measured one, by 1.4 eV on average.", "The remaining notes are on the crystal's structure and ground state.", "r²SCAN can choose the wrong magnetic order, or give one to a crystal that really has none."], "caution": "Some of these results are doubtful; see the notes after them.", "structure": {"cell": {"a": 4.992, "b": 5.451, "c": 5.873, "alpha": 71.35, "beta": 85.11, "gamma": 66.62}, "sites": [["Li", "2i", 0.4394, 0.0782, 0.2272], ["Cu", "1a", 0, 0, 0], ["W", "2i", 0.2243, 0.5395, 0.6616], ["O", "2i", 0.1599, 0.2926, 0.4309], ["O", "2i", 0.223, 0.229, 0.9102], ["O", "2i", 0.2603, 0.7511, 0.8234], ["O", "2i", 0.3549, 0.721, 0.3556]], "relaxed_in": "r²SCAN", "starting_structure": "a measured one from the Crystallography Open Database"}, "values": {"refractive_index_at_long_wavelengths": 2.07, "electronic_permittivity": 4.27, "refractive_index_at_589_nm": 2.11, "refractive_index_at_589_nm_by_polarisation": {"at 45° from c": 2.07, "at 46° from c": 2.09, "at 34° from b": 2.17}, "birefringence_at_long_wavelengths": 0.094, "birefringence_at_589_nm": 0.107, "abbe_number": 32, "onset_of_direct_absorption_at_1_per_μm_eV": 3.87, "onset_above_band_gap_eV": 0.16, "onset_of_direct_absorption_at_10_per_μm_eV": 4.18, "direct_absorption_at_589_nm_per_μm": 0, "efficiency_of_an_ideal_solar_cell_0.5_μm_thick_by_direct_absorption_percent": 0.1}, "ground_state": {"method": "r²SCAN", "program": "dft", "energy_above_hull_meV_per_atom": 0, "magnetic_order": "antiferromagnetic"}, "notes_on_the_results": {"notes": ["Every transition is moved up by 2.31 eV, which makes the least direct gap 3.82 eV, as in HSE06. The band gap in HSE06 is 3.71 eV, and without phonons nothing is absorbed between the two.", "The transition across r²SCAN's least direct gap is forbidden or nearly so: its Kane energy 2|p|²/m is under 0.01 eV. The first transition at that point whose mean Kane energy is 1 eV or more lies 2.87 eV higher.", "Some polarisation reaches 1 per μm at 3.85 eV, and at 4.15 eV all of them do, a spread of 0.30 eV. The first polarisation lies at 31° from b and the last at 35° from a, 71° apart. In between, the strongest absorption falls back to 1.0 per μm, at 4.11 eV.", "Up to 11 eV, the mean ε₂, smoothed, has peaks of 0.59 at 4.2 eV and 6.5 at 7.6 eV.", "The shift exceeds the gap that it corrects, so the strength of the absorption near the edge is uncertain. Where that absorption is strong, the index is uncertain too, even at long wavelengths. In a magnet one shift for all transitions is crude, and those within an ion's own shell, which colour many such crystals, are missing. If p, d or f levels of W form a band edge, spin–orbit coupling mixes them, which can brighten a weak or forbidden transition, though not one that parity forbids, and can shrink the spread between polarisations.", "The remaining notes are on the crystal's structure and ground state.", "Without a U, the gap in r²SCAN of a compound with moments on an open d shell can be several times too narrow."]}, "run_times": {"this_property": ["HSE06 single point with band energies (26 atoms, 30 k-points, bands at 9 k-points, spin-polarised): 83 s on 16 vCPUs (AMD EPYC).", "r²SCAN single point with independent-particle optics, 2 runs (26 atoms, 168 k-points, spin-polarised): 84 s (1 k-point for the optics, 55 empty bands) and 22 min (86 empty bands) on 16 vCPUs (AMD EPYC).", "Together these used 6.5 vCPU-hours."]}}